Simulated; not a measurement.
{"material": "amorphous La₀.₉Si₀.₁O₁.₅₅ on 4H-SiC", "family": "amorphous insulators on GaN and silicon carbide", "design": {"channel": "4H-SiC", "host": "La", "guest": "Si", "share": 0.1, "nitrogen": 0}, "what": "one periodic stack of partly crystallised La₀.₉Si₀.₁O₁.₅₅ and 4H-SiC(0001), with two interfaces", "formula": "La30C120H24O63Si123", "method": "Quenched from the melt with the learned potential PET-MAD, and partly relaxed in r²SCAN with the channel's inner planes held. The barriers use this stack's line-up, HSE06 edges for the channel, and dielectric-dependent PBE0 edges for the vibrating glass. The channel is two mirrored halves, whose backs are capped with hydrogen and face each other across a gap.", "check_against_measurements": {"summary": "Barriers for holes were compared with 18 photoemission values from three groups, mostly of simple oxides on GaN. A change of insulator within one group's values was 0.63 eV off, against 1.03 eV for predicting no change, but among the metal oxides alone it was hardly better than predicting no change. Barriers for electrons failed the same check (1.6 eV off, no better than no change), and oxynitrides, the interface's own dipole and the other properties are unchecked.", "properties": {"barrier for holes": {"bar": "missed, with an error in a change of 0.63 eV, where 0.5 was allowed and predicting no change gives 1.03", "least_change_taken_as_resolved": "0.65 eV"}}, "failed": {"barrier for electrons": "an error in a change of 1.63 eV, against a bar of 0.50 and 1.60 for predicting no change"}}, "known_limit": "Against 12 measured cases on GaN and SiC, ten of this method's conduction edges were within about 0.8 eV, as often high as low. MgO's was about 3 eV too low, and that of an oxide of Al and Ti 1.5 eV too high. So a change in the barrier for electrons between insulators was no better than predicting none.", "caveats": ["By our own rule, a cell is partly crystallised if its cations' strongest Bragg peak is over half a perfect crystal's. Glassy ones have 0.15 to 0.4 of it, and some lie between.", "The hybrid's gaps of these glasses can miss those of real films by about 2 eV either way. Silica's is 9.9 eV against a measured 8.9 (Afanas'ev and Stesmans, 2000), and MgO's barriers on GaN are 2.3 eV for holes and 0.1 for electrons, against a measured 1.2 and 2.8 (Supardan and colleagues, 2019)."], "quench_ps": 13.8, "partly_crystallised": true, "strongest_bragg_peak_of_the_cations": 0.549, "barriers_ev": {"electrons": 0.894, "holes": 1.407}, "r2scan_gap_at_one_k_point_ev": 1.477, "largest_force_left_ev_angstrom": 0.05, "structure_from_learned_potential": {"lattice_angstrom": [[9.228, 5.328, 0.0], [-9.228, 5.328, 0.0], [0.0, 0.0, 45.66]], "sites_fractional": [["Si", 0.9997, 0.4999, 0.6025], ["Si", 0.1706, 0.8315, 0.6], ["Si", 0.0035, 0.9956, 0.6013], ["Si", 0.1644, 0.3286, 0.6], ["Si", 0.3313, 0.6646, 0.6001], ["Si", 0.3322, 0.1644, 0.5949], ["Si", 0.4924, 0.4947, 0.6005], ["Si", 0.6662, 0.8336, 0.6034], ["Si", 0.5028, 0.0041, 0.6003], ["Si", 0.658, 0.3294, 0.5989], ["Si", 0.8291, 0.661, 0.6018], ["Si", 0.8322, 0.1703, 0.6022], ["C", 0.1646, 0.6635, 0.5863], ["C", 0.3342, 0.9981, 0.5853], ["C", 0.1634, 0.1627, 0.5854], ["C", 0.3295, 0.4972, 0.586], ["C", 0.5006, 0.8338, 0.5874], ["C", 0.4966, 0.3335, 0.5844], ["C", 0.6634, 0.6648, 0.588], ["C", 0.835, 0.0008, 0.5888], ["C", 0.6676, 0.1675, 0.5859], ["C", 0.8313, 0.4968, 0.5873], ["C", 0.9991, 0.8284, 0.5873], ["C", 0.9992, 0.3336, 0.5874], ["Si", 0.1658, 0.6656, 0.5452], ["Si", 0.3335, 0.9996, 0.5444], ["Si", 0.1658, 0.1659, 0.5444], ["Si", 0.3326, 0.4997, 0.5451], ["Si", 0.5006, 0.8335, 0.5457], ["Si", 0.4995, 0.3337, 0.5439], ["Si", 0.6661, 0.6667, 0.546], ["Si", 0.8334, 0.0001, 0.5463], ["Si", 0.6674, 0.1667, 0.545], ["Si", 0.8335, 0.4997, 0.5457], ["Si", 0.9993, 0.8321, 0.5456], ["Si", 0.9996, 0.3337, 0.5457], ["C", 0.1667, 0.5, 0.5314], ["C", 0.3333, 0.8333, 0.5314], ["C", 0.1667, 1.0, 0.5314], ["C", 0.3333, 0.3333, 0.5314], ["C", 0.5, 0.6667, 0.5314], ["C", 0.5, 0.1667, 0.5314], ["C", 0.6667, 0.5, 0.5314], ["C", 0.8333, 0.8333, 0.5314], ["C", 0.6667, 1.0, 0.5314], ["C", 0.8333, 0.3333, 0.5314], ["C", 0.0, 0.6667, 0.5314], ["C", 0.0, 0.1667, 0.5314], ["Si", 0.1667, 0.5, 0.4899], ["Si", 0.3333, 0.8333, 0.4899], ["Si", 0.1667, 1.0, 0.4899], ["Si", 0.3333, 0.3333, 0.4899], ["Si", 0.5, 0.6667, 0.4899], ["Si", 0.5, 0.1667, 0.4899], ["Si", 0.6667, 0.5, 0.4899], ["Si", 0.8333, 0.8333, 0.4899], ["Si", 0.6667, 1.0, 0.4899], ["Si", 0.8333, 0.3333, 0.4899], ["Si", 0.0, 0.6667, 0.4899], ["Si", 0.0, 0.1667, 0.4899], ["C", 0.1667, 0.6667, 0.4761], ["C", 0.3333, 0.0, 0.4761], ["C", 0.1667, 0.1667, 0.4761], ["C", 0.3333, 0.5, 0.4761], ["C", 0.5, 0.8333, 0.4761], ["C", 0.5, 0.3333, 0.4761], ["C", 0.6667, 0.6667, 0.4761], ["C", 0.8333, 0.0, 0.4761], ["C", 0.6667, 0.1667, 0.4761], ["C", 0.8333, 0.5, 0.4761], ["C", 0.0, 0.8333, 0.4761], ["C", 0.0, 0.3333, 0.4761], ["Si", 0.1667, 0.6667, 0.4347], ["Si", 0.3333, 0.0, 0.4347], ["Si", 0.1667, 0.1667, 0.4347], ["Si", 0.3333, 0.5, 0.4347], ["Si", 0.5, 0.8333, 0.4347], ["Si", 0.5, 0.3333, 0.4347], ["Si", 0.6667, 0.6667, 0.4347], ["Si", 0.8333, 0.0, 0.4347], ["Si", 0.6667, 0.1667, 0.4347], ["Si", 0.8333, 0.5, 0.4347], ["Si", 0.0, 0.8333, 0.4347], ["Si", 0.0, 0.3333, 0.4347], ["C", 1.0, 0.5, 0.4211], ["C", 0.1667, 0.8333, 0.4211], ["C", 0.0, 0.0, 0.4211], ["C", 0.1667, 0.3333, 0.4211], ["C", 0.3333, 0.6667, 0.4211], ["C", 0.3333, 0.1667, 0.4211], ["C", 0.5, 0.5, 0.4211], ["C", 0.6667, 0.8333, 0.4211], ["C", 0.5, 1.0, 0.4211], ["C", 0.6667, 0.3333, 0.4211], ["C", 0.8333, 0.6667, 0.4211], ["C", 0.8333, 0.1667, 0.4211], ["Si", 1.0, 0.5, 0.3796], ["Si", 0.1667, 0.8333, 0.3796], ["Si", 0.0, 0.0, 0.3796], ["Si", 0.1667, 0.3333, 0.3796], ["Si", 0.3333, 0.6667, 0.3796], ["Si", 0.3333, 0.1667, 0.3796], ["Si", 0.5, 0.5, 0.3796], ["Si", 0.6667, 0.8333, 0.3796], ["Si", 0.5, 1.0, 0.3796], ["Si", 0.6667, 0.3333, 0.3796], ["Si", 0.8333, 0.6667, 0.3796], ["Si", 0.8333, 0.1667, 0.3796], ["C", 0.1667, 0.6667, 0.3658], ["C", 0.3333, 0.0, 0.3658], ["C", 0.1667, 0.1667, 0.3658], ["C", 0.3333, 0.5, 0.3658], ["C", 0.5, 0.8333, 0.3658], ["C", 0.5, 0.3333, 0.3658], ["C", 0.6667, 0.6667, 0.3658], ["C", 0.8333, 0.0, 0.3658], ["C", 0.6667, 0.1667, 0.3658], ["C", 0.8333, 0.5, 0.3658], ["C", 0.0, 0.8333, 0.3658], ["C", 0.0, 0.3333, 0.3658], ["H", 0.1667, 0.6667, 0.3424], ["H", 0.3333, 0.0, 0.3424], ["H", 0.1667, 0.1667, 0.3424], ["H", 0.3333, 0.5, 0.3424], ["H", 0.5, 0.8333, 0.3424], ["H", 0.5, 0.3333, 0.3424], ["H", 0.6667, 0.6667, 0.3424], ["H", 0.8333, 0.0, 0.3424], ["H", 0.6667, 0.1667, 0.3424], ["H", 0.8333, 0.5, 0.3424], ["H", 0.0, 0.8333, 0.3424], ["H", 0.0, 0.3333, 0.3424], ["Si", 0.0007, 0.5016, 0.0056], ["Si", 0.1669, 0.8371, 0.9987], ["Si", 0.0004, 0.0034, 0.9985], ["Si", 0.1651, 0.3374, 0.9994], ["Si", 0.3362, 0.669, 0.0013], ["Si", 0.3305, 0.1719, 0.9984], ["Si", 0.5006, 0.505, 0.9994], ["Si", 0.6676, 0.835, 0.0018], ["Si", 0.4995, 0.0025, 0.9974], ["Si", 0.6635, 0.3315, 0.0006], ["Si", 0.8359, 0.6679, 0.9993], ["Si", 0.831, 0.168, 0.0004], ["C", 0.1697, 0.6706, 0.0137], ["C", 0.3339, 0.004, 0.0123], ["C", 0.1645, 0.1698, 0.0133], ["C", 0.3337, 0.5017, 0.014], ["C", 0.5005, 0.837, 0.0141], ["C", 0.499, 0.3375, 0.0131], ["C", 0.6683, 0.6677, 0.0138], ["C", 0.8336, 0.0018, 0.0136], ["C", 0.664, 0.1658, 0.014], ["C", 0.8317, 0.5004, 0.0145], ["C", 0.0006, 0.836, 0.0133], ["C", 0.9987, 0.3331, 0.0149], ["Si", 0.1674, 0.6677, 0.0556], ["Si", 0.3336, 0.0011, 0.0542], ["Si", 0.1663, 0.1669, 0.0546], ["Si", 0.3336, 0.4999, 0.0552], ["Si", 0.5002, 0.8346, 0.0552], ["Si", 0.4994, 0.334, 0.0547], ["Si", 0.667, 0.6666, 0.0552], ["Si", 0.8336, 0.0002, 0.0551], ["Si", 0.6655, 0.1658, 0.055], ["Si", 0.8329, 0.5, 0.0557], ["Si", 0.0004, 0.8345, 0.0546], ["Si", 0.9997, 0.3329, 0.0559], ["C", 0.1667, 0.5, 0.0688], ["C", 0.3333, 0.8333, 0.0688], ["C", 0.1667, 1.0, 0.0688], ["C", 0.3333, 0.3333, 0.0688], ["C", 0.5, 0.6667, 0.0688], ["C", 0.5, 0.1667, 0.0688], ["C", 0.6667, 0.5, 0.0688], ["C", 0.8333, 0.8333, 0.0688], ["C", 0.6667, 1.0, 0.0688], ["C", 0.8333, 0.3333, 0.0688], ["C", 0.0, 0.6667, 0.0688], ["C", 0.0, 0.1667, 0.0688], ["Si", 0.1667, 0.5, 0.1103], ["Si", 0.3333, 0.8333, 0.1103], ["Si", 0.1667, 1.0, 0.1103], ["Si", 0.3333, 0.3333, 0.1103], ["Si", 0.5, 0.6667, 0.1103], ["Si", 0.5, 0.1667, 0.1103], ["Si", 0.6667, 0.5, 0.1103], ["Si", 0.8333, 0.8333, 0.1103], ["Si", 0.6667, 1.0, 0.1103], ["Si", 0.8333, 0.3333, 0.1103], ["Si", 0.0, 0.6667, 0.1103], ["Si", 0.0, 0.1667, 0.1103], ["C", 0.1667, 0.6667, 0.1241], ["C", 0.3333, 0.0, 0.1241], ["C", 0.1667, 0.1667, 0.1241], ["C", 0.3333, 0.5, 0.1241], ["C", 0.5, 0.8333, 0.1241], ["C", 0.5, 0.3333, 0.1241], ["C", 0.6667, 0.6667, 0.1241], ["C", 0.8333, 0.0, 0.1241], ["C", 0.6667, 0.1667, 0.1241], ["C", 0.8333, 0.5, 0.1241], ["C", 0.0, 0.8333, 0.1241], ["C", 0.0, 0.3333, 0.1241], ["Si", 0.1667, 0.6667, 0.1654], ["Si", 0.3333, 0.0, 0.1654], ["Si", 0.1667, 0.1667, 0.1654], ["Si", 0.3333, 0.5, 0.1654], ["Si", 0.5, 0.8333, 0.1654], ["Si", 0.5, 0.3333, 0.1654], ["Si", 0.6667, 0.6667, 0.1654], ["Si", 0.8333, 0.0, 0.1654], ["Si", 0.6667, 0.1667, 0.1654], ["Si", 0.8333, 0.5, 0.1654], ["Si", 0.0, 0.8333, 0.1654], ["Si", 0.0, 0.3333, 0.1654], ["C", 1.0, 0.5, 0.1791], ["C", 0.1667, 0.8333, 0.1791], ["C", 0.0, 0.0, 0.1791], ["C", 0.1667, 0.3333, 0.1791], ["C", 0.3333, 0.6667, 0.1791], ["C", 0.3333, 0.1667, 0.1791], ["C", 0.5, 0.5, 0.1791], ["C", 0.6667, 0.8333, 0.1791], ["C", 0.5, 1.0, 0.1791], ["C", 0.6667, 0.3333, 0.1791], ["C", 0.8333, 0.6667, 0.1791], ["C", 0.8333, 0.1667, 0.1791], ["Si", 1.0, 0.5, 0.2206], ["Si", 0.1667, 0.8333, 0.2206], ["Si", 0.0, 0.0, 0.2206], ["Si", 0.1667, 0.3333, 0.2206], ["Si", 0.3333, 0.6667, 0.2206], ["Si", 0.3333, 0.1667, 0.2206], ["Si", 0.5, 0.5, 0.2206], ["Si", 0.6667, 0.8333, 0.2206], ["Si", 0.5, 1.0, 0.2206], ["Si", 0.6667, 0.3333, 0.2206], ["Si", 0.8333, 0.6667, 0.2206], ["Si", 0.8333, 0.1667, 0.2206], ["C", 0.1667, 0.6667, 0.2344], ["C", 0.3333, 0.0, 0.2344], ["C", 0.1667, 0.1667, 0.2344], ["C", 0.3333, 0.5, 0.2344], ["C", 0.5, 0.8333, 0.2344], ["C", 0.5, 0.3333, 0.2344], ["C", 0.6667, 0.6667, 0.2344], ["C", 0.8333, 0.0, 0.2344], ["C", 0.6667, 0.1667, 0.2344], ["C", 0.8333, 0.5, 0.2344], ["C", 0.0, 0.8333, 0.2344], ["C", 0.0, 0.3333, 0.2344], ["H", 0.1667, 0.6667, 0.2578], ["H", 0.3333, 0.0, 0.2578], ["H", 0.1667, 0.1667, 0.2578], ["H", 0.3333, 0.5, 0.2578], ["H", 0.5, 0.8333, 0.2578], ["H", 0.5, 0.3333, 0.2578], ["H", 0.6667, 0.6667, 0.2578], ["H", 0.8333, 0.0, 0.2578], ["H", 0.6667, 0.1667, 0.2578], ["H", 0.8333, 0.5, 0.2578], ["H", 0.0, 0.8333, 0.2578], ["H", 0.0, 0.3333, 0.2578], ["La", 0.2144, 0.9838, 0.8622], ["O", 0.5407, 0.3646, 0.6889], ["O", 0.2959, 0.4583, 0.7795], ["O", 0.7601, 0.2779, 0.7197], ["O", 0.6705, 0.8366, 0.6392], ["La", 0.909, 0.0616, 0.6698], ["La", 0.7746, 0.3652, 0.6689], ["O", 0.7354, 0.4392, 0.91], ["O", 0.4786, 0.9129, 0.7222], ["O", 0.5016, 0.9989, 0.9615], ["La", 0.0979, 0.2246, 0.9231], ["La", 0.9983, 0.7385, 0.8031], ["O", 0.5086, 0.7358, 0.9178], ["O", 0.9715, 0.8185, 0.8533], ["O", 0.2288, 0.9897, 0.9114], ["O", 0.193, 0.8372, 0.6351], ["O", 0.2432, 0.9182, 0.8047], ["La", 0.3996, 0.8546, 0.6695], ["O", 0.0262, 0.9955, 0.6371], ["O", 0.2207, 0.1818, 0.8363], ["O", 0.4584, 0.0724, 0.842], ["O", 0.8888, 0.9697, 0.9015], ["La", 0.9824, 0.8284, 0.9293], ["O", 0.5658, 0.398, 0.8165], ["La", 0.8943, 0.4309, 0.9412], ["O", 0.8243, 0.6513, 0.6376], ["La", 0.8074, 0.8926, 0.8508], ["O", 0.2629, 0.7771, 0.8667], ["O", 0.5317, 0.8065, 0.7816], ["O", 0.4256, 0.6425, 0.6897], ["La", 0.7213, 0.0214, 0.9255], ["O", 0.3296, 0.1898, 0.9635], ["La", 0.3336, 0.2163, 0.6618], ["O", 0.6398, 0.9836, 0.851], ["La", 0.1312, 0.2456, 0.7412], ["O", 0.996, 0.0046, 0.963], ["O", 0.5058, 0.0211, 0.6354], ["O", 0.5786, 0.1749, 0.7741], ["Si", 0.5973, 0.1031, 0.8625], ["O", 0.065, 0.6426, 0.9142], ["La", 0.7778, 0.3382, 0.805], ["O", 0.8233, 0.8071, 0.7965], ["O", 0.8898, 0.0515, 0.7358], ["Si", 0.1733, 0.4953, 0.7925], ["O", 0.1463, 0.2263, 0.6909], ["La", 0.389, 0.6602, 0.7385], ["O", 0.8096, 0.5204, 0.7713], ["La", 0.6949, 0.4879, 0.8657], ["O", 0.1749, 0.709, 0.7011], ["O", 0.3263, 0.6599, 0.6355], ["O", 0.5004, 0.5345, 0.963], ["O", 0.009, 0.364, 0.7852], ["La", 0.4928, 0.2361, 0.9266], ["La", 0.2803, 0.9525, 0.7351], ["La", 0.6804, 0.0623, 0.7472], ["O", 0.3564, 0.6753, 0.9651], ["O", 0.1517, 0.4536, 0.7234], ["O", 0.2171, 0.54, 0.8269], ["O", 0.0002, 0.5015, 0.6388], ["La", 0.1918, 0.4789, 0.6706], ["La", 0.6275, 0.6288, 0.6712], ["O", 0.3257, 0.1923, 0.7496], ["O", 0.8421, 0.6582, 0.9642], ["O", 0.5922, 0.6025, 0.7416], ["O", 0.722, 0.2682, 0.8558], ["La", 0.5894, 0.6146, 0.7954], ["O", 0.8414, 0.5713, 0.7013], ["La", 0.9939, 0.5459, 0.7354], ["La", 0.6012, 0.375, 0.736], ["O", 0.1551, 0.353, 0.9645], ["La", 0.3122, 0.8219, 0.9228], ["O", 0.193, 0.6435, 0.7764], ["O", 0.6517, 0.8197, 0.9655], ["O", 0.8342, 0.1751, 0.9652], ["O", 0.8305, 0.1837, 0.6381], ["La", 0.0261, 0.7792, 0.6711], ["La", 0.3942, 0.8281, 0.8213], ["O", 0.6103, 0.6585, 0.8473], ["O", 0.9118, 0.2644, 0.9112], ["La", 0.342, 0.4166, 0.8544], ["Si", 0.5035, 0.6811, 0.9503], ["O", 0.1632, 0.3093, 0.6353], ["O", 0.044, 0.8047, 0.7488], ["O", 0.4723, 0.4734, 0.6358], ["O", 0.8489, 0.8419, 0.6901], ["O", 0.1955, 0.4133, 0.8885], ["O", 0.6235, 0.3187, 0.6335], ["La", 0.8362, 0.8063, 0.7397], ["La", 0.3749, 0.1761, 0.8002], ["O", 0.6657, 0.3298, 0.9655], ["O", 0.4551, 0.3375, 0.885], ["O", 0.2712, 0.005, 0.6886], ["O", 0.912, 0.5365, 0.8344], ["O", 0.1645, 0.8257, 0.9635], ["La", 0.072, 0.5302, 0.8711], ["O", 0.5511, 0.0698, 0.8973]]}, "structure_after_r2scan": {"lattice_angstrom": [[9.228, 5.328, 0.0], [-9.228, 5.328, 0.0], [0.0, 0.0, 45.66]], "sites_fractional": [["Si", 0.0007, 0.499, 0.6021], ["Si", 0.1702, 0.8311, 0.5993], ["Si", 0.0047, 0.9934, 0.6006], ["Si", 0.1623, 0.328, 0.6], ["Si", 0.3318, 0.6647, 0.6002], ["Si", 0.3319, 0.1646, 0.5892], ["Si", 0.4911, 0.494, 0.6014], ["Si", 0.6666, 0.8317, 0.6039], ["Si", 0.5036, 0.0064, 0.601], ["Si", 0.6637, 0.3315, 0.599], ["Si", 0.8337, 0.6624, 0.6009], ["Si", 0.8343, 0.1662, 0.6024], ["C", 0.1658, 0.6635, 0.5862], ["C", 0.3351, 0.9993, 0.5851], ["C", 0.1644, 0.1633, 0.5851], ["C", 0.3297, 0.4966, 0.5864], ["C", 0.5012, 0.8351, 0.5881], ["C", 0.4982, 0.3332, 0.585], ["C", 0.6637, 0.6629, 0.5885], ["C", 0.8357, 0.9981, 0.5888], ["C", 0.6694, 0.1672, 0.5864], ["C", 0.8332, 0.4973, 0.5867], ["C", 0.0007, 0.8284, 0.5862], ["C", 0.9983, 0.3318, 0.5871], ["Si", 0.1655, 0.665, 0.5453], ["Si", 0.3337, 0.9989, 0.5436], ["Si", 0.1651, 0.1662, 0.5437], ["Si", 0.3326, 0.5, 0.5453], ["Si", 0.5012, 0.834, 0.5462], ["Si", 0.5006, 0.3346, 0.5436], ["Si", 0.6657, 0.6664, 0.5463], ["Si", 0.8331, 0.9991, 0.5464], ["Si", 0.6683, 0.1666, 0.5454], ["Si", 0.8342, 0.4995, 0.5455], ["Si", 0.9992, 0.8315, 0.5452], ["Si", 0.9993, 0.3337, 0.5458], ["C", 0.1667, 0.5, 0.5314], ["C", 0.3333, 0.8333, 0.5314], ["C", 0.1667, 1.0, 0.5314], ["C", 0.3333, 0.3333, 0.5314], ["C", 0.5, 0.6667, 0.5314], ["C", 0.5, 0.1667, 0.5314], ["C", 0.6667, 0.5, 0.5314], ["C", 0.8333, 0.8333, 0.5314], ["C", 0.6667, 1.0, 0.5314], ["C", 0.8333, 0.3333, 0.5314], ["C", 0.0, 0.6667, 0.5314], ["C", 0.0, 0.1667, 0.5314], ["Si", 0.1667, 0.5, 0.4899], ["Si", 0.3333, 0.8333, 0.4899], ["Si", 0.1667, 1.0, 0.4899], ["Si", 0.3333, 0.3333, 0.4899], ["Si", 0.5, 0.6667, 0.4899], ["Si", 0.5, 0.1667, 0.4899], ["Si", 0.6667, 0.5, 0.4899], ["Si", 0.8333, 0.8333, 0.4899], ["Si", 0.6667, 1.0, 0.4899], ["Si", 0.8333, 0.3333, 0.4899], ["Si", 0.0, 0.6667, 0.4899], ["Si", 0.0, 0.1667, 0.4899], ["C", 0.1667, 0.6667, 0.4761], ["C", 0.3333, 0.0, 0.4761], ["C", 0.1667, 0.1667, 0.4761], ["C", 0.3333, 0.5, 0.4761], ["C", 0.5, 0.8333, 0.4761], ["C", 0.5, 0.3333, 0.4761], ["C", 0.6667, 0.6667, 0.4761], ["C", 0.8333, 0.0, 0.4761], ["C", 0.6667, 0.1667, 0.4761], ["C", 0.8333, 0.5, 0.4761], ["C", 0.0, 0.8333, 0.4761], ["C", 0.0, 0.3333, 0.4761], ["Si", 0.1667, 0.6667, 0.4347], ["Si", 0.3333, 0.0, 0.4347], ["Si", 0.1667, 0.1667, 0.4347], ["Si", 0.3333, 0.5, 0.4347], ["Si", 0.5, 0.8333, 0.4347], ["Si", 0.5, 0.3333, 0.4347], ["Si", 0.6667, 0.6667, 0.4347], ["Si", 0.8333, 0.0, 0.4347], ["Si", 0.6667, 0.1667, 0.4347], ["Si", 0.8333, 0.5, 0.4347], ["Si", 0.0, 0.8333, 0.4347], ["Si", 0.0, 0.3333, 0.4347], ["C", 1.0, 0.5, 0.4211], ["C", 0.1667, 0.8333, 0.4211], ["C", 0.0, 0.0, 0.4211], ["C", 0.1667, 0.3333, 0.4211], ["C", 0.3333, 0.6667, 0.4211], ["C", 0.3333, 0.1667, 0.4211], ["C", 0.5, 0.5, 0.4211], ["C", 0.6667, 0.8333, 0.4211], ["C", 0.5, 1.0, 0.4211], ["C", 0.6667, 0.3333, 0.4211], ["C", 0.8333, 0.6667, 0.4211], ["C", 0.8333, 0.1667, 0.4211], ["Si", 1.0, 0.5, 0.3796], ["Si", 0.1667, 0.8333, 0.3796], ["Si", 0.0, 0.0, 0.3796], ["Si", 0.1667, 0.3333, 0.3796], ["Si", 0.3333, 0.6667, 0.3796], ["Si", 0.3333, 0.1667, 0.3796], ["Si", 0.5, 0.5, 0.3796], ["Si", 0.6667, 0.8333, 0.3796], ["Si", 0.5, 1.0, 0.3796], ["Si", 0.6667, 0.3333, 0.3796], ["Si", 0.8333, 0.6667, 0.3796], ["Si", 0.8333, 0.1667, 0.3796], ["C", 0.1667, 0.6667, 0.3658], ["C", 0.3333, 0.0, 0.3658], ["C", 0.1667, 0.1667, 0.3658], ["C", 0.3333, 0.5, 0.3658], ["C", 0.5, 0.8333, 0.3658], ["C", 0.5, 0.3333, 0.3658], ["C", 0.6667, 0.6667, 0.3658], ["C", 0.8333, 0.0, 0.3658], ["C", 0.6667, 0.1667, 0.3658], ["C", 0.8333, 0.5, 0.3658], ["C", 0.0, 0.8333, 0.3658], ["C", 0.0, 0.3333, 0.3658], ["H", 0.1667, 0.6667, 0.3424], ["H", 0.3333, 0.0, 0.3424], ["H", 0.1667, 0.1667, 0.3424], ["H", 0.3333, 0.5, 0.3424], ["H", 0.5, 0.8333, 0.3424], ["H", 0.5, 0.3333, 0.3424], ["H", 0.6667, 0.6667, 0.3424], ["H", 0.8333, 0.0, 0.3424], ["H", 0.6667, 0.1667, 0.3424], ["H", 0.8333, 0.5, 0.3424], ["H", 0.0, 0.8333, 0.3424], ["H", 0.0, 0.3333, 0.3424], ["Si", 0.0012, 0.502, 0.01], ["Si", 0.1682, 0.8372, 0.9987], ["Si", 0.0005, 0.002, 0.9978], ["Si", 0.166, 0.3375, 0.999], ["Si", 0.3385, 0.6678, 0.0014], ["Si", 0.3323, 0.1725, 0.9973], ["Si", 0.5021, 0.5034, 0.9996], ["Si", 0.6678, 0.8338, 0.002], ["Si", 0.4994, 0.002, 0.9974], ["Si", 0.6668, 0.3315, 0.0004], ["Si", 0.8366, 0.6688, 0.999], ["Si", 0.8271, 0.1632, 0.0004], ["C", 0.1708, 0.6696, 0.0136], ["C", 0.334, 0.0041, 0.0122], ["C", 0.1654, 0.1697, 0.0125], ["C", 0.3342, 0.5002, 0.014], ["C", 0.501, 0.8365, 0.0141], ["C", 0.5011, 0.3365, 0.0127], ["C", 0.669, 0.6669, 0.014], ["C", 0.8343, 0.0004, 0.0136], ["C", 0.6637, 0.165, 0.0142], ["C", 0.8334, 0.5014, 0.0145], ["C", 0.0017, 0.8359, 0.013], ["C", 0.9976, 0.3323, 0.0143], ["Si", 0.1684, 0.6682, 0.0561], ["Si", 0.3336, 0.0017, 0.0539], ["Si", 0.1668, 0.1668, 0.0541], ["Si", 0.334, 0.4994, 0.0551], ["Si", 0.5005, 0.8346, 0.0551], ["Si", 0.4994, 0.3333, 0.0544], ["Si", 0.6673, 0.6666, 0.0551], ["Si", 0.8334, 0.9996, 0.0549], ["Si", 0.6648, 0.1651, 0.0549], ["Si", 0.8323, 0.5, 0.0562], ["Si", 0.0005, 0.8349, 0.0544], ["Si", 0.9992, 0.3319, 0.0561], ["C", 0.1667, 0.5, 0.0688], ["C", 0.3333, 0.8333, 0.0688], ["C", 0.1667, 1.0, 0.0688], ["C", 0.3333, 0.3333, 0.0688], ["C", 0.5, 0.6667, 0.0688], ["C", 0.5, 0.1667, 0.0688], ["C", 0.6667, 0.5, 0.0688], ["C", 0.8333, 0.8333, 0.0688], ["C", 0.6667, 1.0, 0.0688], ["C", 0.8333, 0.3333, 0.0688], ["C", 0.0, 0.6667, 0.0688], ["C", 0.0, 0.1667, 0.0688], ["Si", 0.1667, 0.5, 0.1103], ["Si", 0.3333, 0.8333, 0.1103], ["Si", 0.1667, 1.0, 0.1103], ["Si", 0.3333, 0.3333, 0.1103], ["Si", 0.5, 0.6667, 0.1103], ["Si", 0.5, 0.1667, 0.1103], ["Si", 0.6667, 0.5, 0.1103], ["Si", 0.8333, 0.8333, 0.1103], ["Si", 0.6667, 1.0, 0.1103], ["Si", 0.8333, 0.3333, 0.1103], ["Si", 0.0, 0.6667, 0.1103], ["Si", 0.0, 0.1667, 0.1103], ["C", 0.1667, 0.6667, 0.1241], ["C", 0.3333, 0.0, 0.1241], ["C", 0.1667, 0.1667, 0.1241], ["C", 0.3333, 0.5, 0.1241], ["C", 0.5, 0.8333, 0.1241], ["C", 0.5, 0.3333, 0.1241], ["C", 0.6667, 0.6667, 0.1241], ["C", 0.8333, 0.0, 0.1241], ["C", 0.6667, 0.1667, 0.1241], ["C", 0.8333, 0.5, 0.1241], ["C", 0.0, 0.8333, 0.1241], ["C", 0.0, 0.3333, 0.1241], ["Si", 0.1667, 0.6667, 0.1654], ["Si", 0.3333, 0.0, 0.1654], ["Si", 0.1667, 0.1667, 0.1654], ["Si", 0.3333, 0.5, 0.1654], ["Si", 0.5, 0.8333, 0.1654], ["Si", 0.5, 0.3333, 0.1654], ["Si", 0.6667, 0.6667, 0.1654], ["Si", 0.8333, 0.0, 0.1654], ["Si", 0.6667, 0.1667, 0.1654], ["Si", 0.8333, 0.5, 0.1654], ["Si", 0.0, 0.8333, 0.1654], ["Si", 0.0, 0.3333, 0.1654], ["C", 1.0, 0.5, 0.1791], ["C", 0.1667, 0.8333, 0.1791], ["C", 0.0, 0.0, 0.1791], ["C", 0.1667, 0.3333, 0.1791], ["C", 0.3333, 0.6667, 0.1791], ["C", 0.3333, 0.1667, 0.1791], ["C", 0.5, 0.5, 0.1791], ["C", 0.6667, 0.8333, 0.1791], ["C", 0.5, 1.0, 0.1791], ["C", 0.6667, 0.3333, 0.1791], ["C", 0.8333, 0.6667, 0.1791], ["C", 0.8333, 0.1667, 0.1791], ["Si", 1.0, 0.5, 0.2206], ["Si", 0.1667, 0.8333, 0.2206], ["Si", 0.0, 0.0, 0.2206], ["Si", 0.1667, 0.3333, 0.2206], ["Si", 0.3333, 0.6667, 0.2206], ["Si", 0.3333, 0.1667, 0.2206], ["Si", 0.5, 0.5, 0.2206], ["Si", 0.6667, 0.8333, 0.2206], ["Si", 0.5, 1.0, 0.2206], ["Si", 0.6667, 0.3333, 0.2206], ["Si", 0.8333, 0.6667, 0.2206], ["Si", 0.8333, 0.1667, 0.2206], ["C", 0.1667, 0.6667, 0.2344], ["C", 0.3333, 0.0, 0.2344], ["C", 0.1667, 0.1667, 0.2344], ["C", 0.3333, 0.5, 0.2344], ["C", 0.5, 0.8333, 0.2344], ["C", 0.5, 0.3333, 0.2344], ["C", 0.6667, 0.6667, 0.2344], ["C", 0.8333, 0.0, 0.2344], ["C", 0.6667, 0.1667, 0.2344], ["C", 0.8333, 0.5, 0.2344], ["C", 0.0, 0.8333, 0.2344], ["C", 0.0, 0.3333, 0.2344], ["H", 0.1667, 0.6667, 0.2578], ["H", 0.3333, 0.0, 0.2578], ["H", 0.1667, 0.1667, 0.2578], ["H", 0.3333, 0.5, 0.2578], ["H", 0.5, 0.8333, 0.2578], ["H", 0.5, 0.3333, 0.2578], ["H", 0.6667, 0.6667, 0.2578], ["H", 0.8333, 0.0, 0.2578], ["H", 0.6667, 0.1667, 0.2578], ["H", 0.8333, 0.5, 0.2578], ["H", 0.0, 0.8333, 0.2578], ["H", 0.0, 0.3333, 0.2578], ["La", 0.2415, 0.9724, 0.8621], ["O", 0.5603, 0.3357, 0.6898], ["O", 0.3403, 0.4472, 0.7805], ["O", 0.8027, 0.2607, 0.7174], ["O", 0.6668, 0.8304, 0.6398], ["La", 0.9416, 0.0615, 0.6706], ["La", 0.7917, 0.3434, 0.6678], ["O", 0.7683, 0.4101, 0.909], ["O", 0.5134, 0.9013, 0.722], ["O", 0.5001, 0.9996, 0.9616], ["La", 0.1421, 0.2168, 0.9251], ["La", 0.0358, 0.7213, 0.8024], ["O", 0.5133, 0.7277, 0.918], ["O", 0.0007, 0.7999, 0.8526], ["O", 0.2442, 0.9884, 0.9113], ["O", 0.2012, 0.846, 0.6339], ["O", 0.2834, 0.9069, 0.8004], ["La", 0.4338, 0.8484, 0.6695], ["O", 0.0369, 0.9939, 0.6355], ["O", 0.2594, 0.1708, 0.8355], ["O", 0.4869, 0.0559, 0.8417], ["O", 0.9071, 0.9464, 0.8999], ["La", 0.9948, 0.8125, 0.929], ["O", 0.6145, 0.3898, 0.816], ["La", 0.9204, 0.4097, 0.9416], ["O", 0.8414, 0.6592, 0.6365], ["La", 0.8356, 0.8746, 0.8494], ["O", 0.2885, 0.7665, 0.8664], ["O", 0.5703, 0.7992, 0.782], ["O", 0.4667, 0.6403, 0.6895], ["La", 0.7536, 0.0101, 0.9242], ["O", 0.3348, 0.1937, 0.9622], ["La", 0.3668, 0.1854, 0.6623], ["O", 0.6678, 0.9667, 0.8516], ["La", 0.1722, 0.2323, 0.7412], ["O", 0.9962, 0.9998, 0.962], ["O", 0.5001, 0.0301, 0.636], ["O", 0.6225, 0.1676, 0.7728], ["Si", 0.6255, 0.0875, 0.8624], ["O", 0.0893, 0.6312, 0.9154], ["La", 0.8226, 0.3231, 0.8048], ["O", 0.86, 0.7893, 0.7953], ["O", 0.9299, 0.04, 0.7359], ["Si", 0.2132, 0.4801, 0.7926], ["O", 0.1845, 0.2086, 0.6901], ["La", 0.4309, 0.6497, 0.739], ["O", 0.858, 0.5033, 0.7708], ["La", 0.7341, 0.4728, 0.8649], ["O", 0.1988, 0.6741, 0.6958], ["O", 0.3287, 0.6583, 0.6356], ["O", 0.5028, 0.5306, 0.9631], ["O", 0.0515, 0.3441, 0.7854], ["La", 0.5188, 0.225, 0.9271], ["La", 0.3202, 0.9435, 0.7379], ["La", 0.72, 0.0497, 0.7469], ["O", 0.3607, 0.6729, 0.9651], ["O", 0.1994, 0.4417, 0.7237], ["O", 0.2544, 0.5281, 0.8271], ["O", 0.0006, 0.4998, 0.6382], ["La", 0.2369, 0.4714, 0.6708], ["La", 0.6548, 0.6159, 0.6703], ["O", 0.3641, 0.1796, 0.7505], ["O", 0.8428, 0.6578, 0.9641], ["O", 0.6297, 0.5899, 0.7421], ["O", 0.7531, 0.25, 0.855], ["La", 0.6233, 0.6013, 0.7957], ["O", 0.862, 0.5515, 0.7015], ["La", 0.0329, 0.5277, 0.7338], ["La", 0.6432, 0.3654, 0.7362], ["O", 0.1523, 0.3543, 0.9642], ["La", 0.3309, 0.8209, 0.9239], ["O", 0.2296, 0.6257, 0.7759], ["O", 0.6531, 0.817, 0.9657], ["O", 0.8264, 0.1648, 0.9654], ["O", 0.8332, 0.1699, 0.6385], ["La", 0.0473, 0.7551, 0.6711], ["La", 0.4264, 0.8132, 0.8211], ["O", 0.6406, 0.6408, 0.8473], ["O", 0.9454, 0.2467, 0.9129], ["La", 0.3773, 0.4047, 0.8545], ["Si", 0.5076, 0.6768, 0.9506], ["O", 0.1505, 0.2988, 0.6348], ["O", 0.0814, 0.7847, 0.7463], ["O", 0.4678, 0.4673, 0.6368], ["O", 0.8738, 0.8319, 0.6892], ["O", 0.2281, 0.3946, 0.8887], ["O", 0.6363, 0.3299, 0.6338], ["La", 0.874, 0.7922, 0.739], ["La", 0.4189, 0.1679, 0.8009], ["O", 0.6831, 0.3367, 0.9655], ["O", 0.4916, 0.326, 0.8848], ["O", 0.3055, 0.9835, 0.6899], ["O", 0.9532, 0.52, 0.8343], ["O", 0.1689, 0.8209, 0.9638], ["La", 0.1101, 0.5215, 0.8722], ["O", 0.5772, 0.0585, 0.8973]]}, "definitions": "The barrier for holes is the channel's valence edge less the insulator's, and that for electrons is the insulator's conduction edge less the channel's. By our own rule, the glass's valence edge passes over one filled level for every 20 anions, which in oxides usually puts it 0.2 to 0.7 eV under the highest, and with nitrogen can put it further. Its conduction edge passes over up to as many empty levels that are spread over fewer than ten atoms.", "run_times": ["r²SCAN and HSE06 on the channel's crystal (8 atoms): 8 s on 16 vCPUs (Intel Xeon).", "melt, quench and vibrations of the glass with PET-MAD, 6 runs (97 atoms): 786 to 857 s each on 4 vCPUs (Intel Xeon).", "r²SCAN relaxation of the glass in the DFT code, 6 runs (97 atoms): 129 to 767 s each on 16 vCPUs (AMD EPYC, Intel Xeon).", "levels of the glass in the DFT code, once with HSE06 and twice with dielectric-dependent PBE0, 6 runs (97 atoms): 252 to 488 s each on 16 vCPUs (AMD EPYC, Intel Xeon).", "melt and quench of the insulator on the channel with PET-MAD, 10 runs (264 atoms): 688 to 2,814 s each on 16 vCPUs (AMD EPYC, Intel Xeon).", "r²SCAN relaxation of the stack in the DFT code, 10 runs (360 atoms): 209 to 677 s each on 16 vCPUs (Intel Xeon)."]}